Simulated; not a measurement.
{"formula": "CaAl2Te4", "space_group": "P4/nbm", "property": "band gap under pressure", "method": {"name": "r²SCAN+rVV10, from cells of slightly less and more volume with the shape and atoms relaxed, at 0 K", "program": "dft", "known_error": "In our tests of r²SCAN on nine mostly stiff crystals without moments, the gap's dE/d ln V was on average 1.0 eV from the measured one and its dE/dP 7 meV per GPa, though a soft crystal's error per GPa can be many times that."}, "notes": ["The slopes leave out spin–orbit coupling, which can change them.", "The remaining notes are on the crystal's structure and ground state.", "The gap in r²SCAN+rVV10 is typically 20 to 30% too narrow, by our tests.", "With spin–orbit coupling a gap in r²SCAN+rVV10 is usually too narrow, so it needn't be nearer the real one than the gap without."], "caution": "Some of these results are doubtful; see the notes after them.", "values": {"gap_slope_with_pressure_meV_per_GPa": -10.3, "gap_slope_with_log_volume_eV": 0.31, "least_direct_gap_slope_with_log_volume_eV": 0.79, "hydrostatic_bulk_modulus_GPa": 30.6}, "structure": {"origin_choice": 2, "cell": {"a": 8.08, "c": 6.703}, "sites": [["Ca", "2a", 0.25, 0.25, 0], ["Al", "2c", 0.75, 0.25, 0], ["Al", "2d", 0.75, 0.25, 0.5], ["Te", "8m", 0.0725, 0.9275, 0.2474]], "relaxed_in": "r²SCAN+rVV10", "starting_structure": "a calculated one, made by putting other elements into a structure from the Materials Project or the Crystallography Open Database and relaxing it with the learned potential PET-OMat"}, "ground_state": {"method": "r²SCAN+rVV10", "program": "dft", "energy_above_hull_meV_per_atom": 7, "band_gap_eV": 1.69, "band_gap_with_spin_orbit_eV": 1.57, "magnetic_order": "none"}, "notes_on_the_results": {"notes": ["With 2% less and more volume (steps of 0.02 in ln V), and the shape and atoms relaxed, the pressure changes by +0.65 and −0.58 GPa, which is a bulk modulus of 30.6 GPa. Each 1% of volume changes a by 0.40% and c by 0.20%.", "The r²SCAN+rVV10 gap changes by −6 meV when squeezed and by +7 meV when stretched, so dE/d ln V is 0.31 eV and dE/dP is −10.3 meV per GPa.", "The least direct gap changes by −13 meV when squeezed and by +18 meV when stretched, so its dE/d ln V is 0.79 eV and its dE/dP is −25.7 meV per GPa.", "A slope of under 1 eV in the volume is within the method's error, so even its sign is unsure."]}, "run_times": {"this_property": ["r²SCAN+rVV10 relaxation in a fixed cell, 5 runs (14 atoms, 96 k-points): from 10 s (2 steps) to 14 s (3 steps) on 16 vCPUs (AMD EPYC), summing to 62 s.", "r²SCAN+rVV10 single point with band energies, 3 runs (14 atoms, 24 k-points, bands at 21 k-points): 17 to 18 s each on 4 vCPUs (AMD EPYC), summing to 52 s.", "Together these used 20 vCPU-minutes."]}}